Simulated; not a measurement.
{"formula": "Li2GeSe3", "space_group": "Cc", "property": "refractive index and optical absorption", "method": {"name": "r²SCAN by independent particles, moved to HSE06's gap, without excitons, local fields, phonons or spin–orbit coupling", "program": "dft", "known_error": "In our tests on 54 crystals with direct gaps over 1.2 eV, it missed the refractive index measured below the gap by 3% on average, while Abbe numbers were about a quarter too high, and absorption near the edge was often only half the measured."}, "notes": ["The onsets share the error of HSE06's gap. In our tests on 150 semiconductors to which it gave 1 to 4 eV, HSE06 missed the measured gap by 0.3 eV on average, and was up to about 1 eV too narrow in ionic ones.", "The remaining notes are on the crystal's structure and ground state.", "The gap in r²SCAN is typically 20 to 30% too narrow, by our tests."], "caution": "Some of these results are doubtful; see the notes after them.", "values": {"refractive_index_at_long_wavelengths": 2.33, "electronic_permittivity": 5.43, "refractive_index_at_589_nm": 2.55, "refractive_index_at_589_nm_by_polarisation": {"at 6° from a": 2.46, "along b": 2.54, "nearly perpendicular to the ab plane": 2.66}, "birefringence_at_long_wavelengths": 0.075, "birefringence_at_589_nm": 0.194, "abbe_number": null, "onset_of_direct_absorption_at_1_per_μm_eV": 2.24, "onset_above_band_gap_eV": 0.03, "onset_of_direct_absorption_at_10_per_μm_eV": 3.11, "direct_absorption_at_589_nm_per_μm": 0, "efficiency_of_an_ideal_solar_cell_0.5_μm_thick_by_direct_absorption_percent": 17.0}, "structure": {"cell": {"a": 12.416, "b": 7.095, "c": 7.492, "beta": 120.64}, "sites": [["Li", "4a", 0, 0.0592, 0], ["Li", "4a", 0.1761, 0.414, 0.5655], ["Ge", "4a", 0.3198, 0.0763, 0.0231], ["Se", "4a", 0.1398, 0.1014, 0.3926], ["Se", "4a", 0.3002, 0.395, 0.9497], ["Se", "4a", 0.4517, 0.0661, 0.404]], "relaxed_in": "r²SCAN", "starting_structure": "a calculated one from the Open Quantum Materials Database"}, "ground_state": {"method": "r²SCAN", "program": "dft", "energy_above_hull_meV_per_atom": 1, "magnetic_order": "none"}, "notes_on_the_results": {"notes": ["Every transition is moved up by 0.52 eV, which makes the least direct gap 2.21 eV, as in HSE06. That is also its band gap.", "The transition across r²SCAN's least direct gap, at Γ, is allowed: its Kane energy 2|p|²/m is 1.23 eV, as a mean over polarisations.", "Some polarisation reaches 1 per μm at 2.21 eV, and at 2.56 eV all of them do, a spread of 0.35 eV. The first polarisation lies at 16° from c and the last at 7° from a, 82° apart.", "Up to 9 eV, the mean ε₂, smoothed by 0.1 eV, has peaks of 4.1 at 4.1 eV, 8.0 at 6.4 eV and 6.4 at 8.7 eV.", "The mean index rises by 0.2342 from 656 to 486 nm, for an Abbe number of 6.6, which doesn't count, since the crystal absorbs at or near those wavelengths.", "Sunlight (AM1.5G) offers 10.5 mA/cm² above the band gap of 2.21 eV, of which a film 500 nm thick on a mirror, with no reflection at its front, absorbs 9.7. With only the radiative loss of a perfect absorber with that gap, a film's efficiency would be 17.0%.", "Spin–orbit coupling, which is left out, narrows the band gap by 0.06 eV, and may move the onsets by as much.", "The remaining notes are on the crystal's structure and ground state.", "Learned potentials relaxed some other structures of this formula and put them higher, and DFT didn't calculate them, so one may still be lower."]}, "run_times": {"this_property": ["HSE06 single point with band energies (12 atoms, 36 k-points, bands at 6 k-points): 18 s on 16 vCPUs (AMD EPYC).", "r²SCAN single point with independent-particle optics (12 atoms, 60 k-points, 121 bands, k·p interpolation between the k-points): 1.8 min on 4 vCPUs (Intel Xeon).", "r²SCAN single point with independent-particle optics (12 atoms, 60 k-points, 1 k-point for the optics, 21 empty bands): 20 s on 4 vCPUs (Intel Xeon).", "Together these used 13 vCPU-minutes."]}}